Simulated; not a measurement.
{"formula": "Rh2Te3", "space_group": "R-3c", "property": "orbital make-up of the electronic states", "method": {"name": "r²SCAN, with Löwdin's projections of the states", "program": "our DFT code", "known_error": "In our tests on 61 crystals, our DFT code and VASP agreed within 0.05 eV on a centre and 1 point on a share nine times in ten, but another choice of orbitals often changes a share by 10 to 60% of itself, and typically moves a centre by 0.1 eV, or by 0.3 for an early metal's d and 0.7 for a metal's p."}, "notes": ["Our DFT code projects the states on free atoms' orbitals, made orthogonal by Löwdin's method, and our own script averages over energy, so counts and shares are approximate.", "A shell's centre is the mean energy of the middle 80% of its filled states, over all its element's atoms, and its marks are the means around their 10% and 90% points. Its count includes its share of the bonds, so a formally empty shell has one too.", "Energies are from the Fermi level, and states are counted down to −12 eV, or −17 for Te 5s and Te 5p. A shell may have gaps between its marks, so its centre is a mean and needn't be a level. Weight in a distant band can pull a mark far out, and the centre too.", "Densities of states are of both spins, and are converged to about 5%, except beside narrow peaks and in dips. Those at the Fermi level are averaged over about 0.1 eV, so beside a steep edge they take in its tail.", "The rest of the states lies in shells that aren't named, such as most elements' outer s, or in no orbital, as between the atoms. Most metals' empty p shells aren't projected on, so their neighbours' counts and shares take in part of that weight.", "These states are calculated without spin–orbit coupling, which would split Te 5p."], "structure": {"cell": {"a": 6.778, "c": 17.481}, "sites": [["Rh", "12c", 0, 0, 0.1489], ["Te", "18e", 0.3021, 0, 0.25]], "relaxed_in": "r²SCAN", "starting_structure": "a calculated one, made by putting other elements into a structure from the Materials Project or the Crystallography Open Database and relaxing it with the learned potential PET-OMat"}, "values": {"filled_shells": {"Rh 4d": {"electrons_per_atom": 8.3, "centre_eV": -2.95, "lower_mark_eV": -5.2, "upper_mark_eV": -1.4}, "Te 5s": {"electrons_per_atom": 1.8, "centre_eV": -12.02, "lower_mark_eV": -13.1, "upper_mark_eV": -8.3}, "Te 5p": {"electrons_per_atom": 4.1, "centre_eV": -3.8, "lower_mark_eV": -6.0, "upper_mark_eV": -1.0}}, "states_at_the_fermi_level_per_eV_per_atom": 0.3, "mean_states_per_eV_per_atom_in_ranges_from_the_fermi_level": {"−1.5 to 0 eV": 0.55, "−0.3 to 0 eV": 0.26, "0 to 0.3 eV": 0.5, "0 to 1.5 eV": 0.51}, "shares_at_the_fermi_level_percent": {"Rh 4d": 45, "Te 5p": 44, "Te 5s": 8, "the rest": 4}, "states_at_the_fermi_level_per_eV_per_atom_of_its_element": {"Rh 4d": 0.34, "Te 5s": 0.039, "Te 5p": 0.22}}, "ground_state": {"method": "r²SCAN", "program": "our DFT code", "energy_above_hull_meV_per_atom": 11, "magnetic_order": "none"}, "notes_on_the_results": {"notes": ["Within 1.5 eV of the Fermi level the density of states, per eV and atom and averaged over about 0.1 eV, is highest (1.02) at the lower end of that range. Within 1.5 eV of the Fermi level it is lowest (0.25) at −0.20 eV.", "The remaining notes are on the crystal's structure and ground state.", "Another structure of this formula, one built by analogy with a form of Rh₂Se₃, in space group Pbcn, lies 9 meV per atom below the crystal."]}, "run_times": {"this_property": ["Our DFT code, r²SCAN single point with density of states (10 atoms, 7×7×7 k-mesh, 12×12×12 k-mesh for the density of states): 23 s on 16 vCPUs (AMD EPYC)."]}}